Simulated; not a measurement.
{"formula": "W2MoTe2Se4", "space_group": "P-6m2", "property": "point defect", "of": {"defect": "Se vacancy", "site": ["Se", "2h", "1/3", "2/3", 0.251]}, "method": {"name": "r²SCAN+rVV10 supercell at one k-point, searched from several starting structures in PBEsol, corrected for its size, and set against HSE06's band edges", "program": "VASP 6.6.1, with our DFT code for the band edges and the permittivity, and pydefect 0.10.1 for the correction", "known_error": "Seven anion vacancies' levels were 0.6 eV from measured ones on average; formation energies were 0.5 eV off for Schottky and Frenkel pairs, nearly all in halides, and a like calculation of neutral oxygen vacancies was 0.8 eV off."}, "notes": ["Charges from +2 to −2 were calculated, in a supercell of 81 atoms whose images lie 10.1 Å apart. There, at one mean-value k-point, away from Γ, VASP relaxed ten defect structures with PBEsol, and then, with r²SCAN+rVV10, the best at each charge that the defect held. A relaxation stops, often at its first step in the second functional, once it is predicted to gain under 4 meV more in the first or 8 meV in the second, and that gain is counted. One that runs out of steps may have up to 50 meV left. The size correction (after Kumagai and Oba) uses a static permittivity taken as 6.1 to 16.7 by axis. In our DFT code's perturbation theory with r²SCAN a polar vibration is too near zero in frequency to fix the permittivity, and that vibration is taken as real and very soft. Of two sites it is on the one that is lowest at a charge of +2, by 0.02 eV in PBEsol. Its other charges were started only there, and on another site its levels may differ.", "The remaining notes are on the crystal's structure and ground state.", "Without spin–orbit coupling, a narrow gap in r²SCAN+rVV10 of a compound of Sb, Te, Hg or Tl can be too wide as well as too narrow."], "caution": "Some of these results are doubtful; see the notes after them.", "values": {"host_band_gap_eV": 1.15, "stable_charges": [0, -1, -2], "transition_levels": [{"charges": "0/-1", "above_valence_band_eV": 0.86, "below_conduction_band_eV": 0.28}, {"charges": "-1/-2", "above_valence_band_eV": 1.0, "below_conduction_band_eV": 0.15}], "formation_energy_with_fermi_level_at_valence_band_top_eV": {"0": 2.65, "-1": 3.51, "-2": 4.51}, "formation_energy_with_fermi_level_in_mid_gap_eV": 2.65, "growth_for_these_energies": {"favours_the_defect": "most", "chemical_potentials_from_elements_at_0_K_eV": {"Se": -0.92}, "in_equilibrium_with": ["the phases into which the crystal would decompose, in its place", "elemental W", "solid WSe₂ from the Materials Project"]}, "opposite_growth": {"chemical_potentials_from_elements_at_0_K_eV": {"Se": -0.68}, "in_equilibrium_with": ["the phases into which the crystal would decompose, in its place", "elemental Te", "solid MoTe₂ from the Materials Project", "solid WSe₂ from the Materials Project", "solid W₂MoSe₆ from our own calculations"], "adds_to_formation_energy_eV": 0.24}, "unpaired_electrons": {"0": 0, "-1": 1, "-2": 0}, "capture_of_a_carrier": {"charge_before": -1, "captures": "hole", "zero_phonon_line_eV": 0.86, "relaxation_energy_eV": 0.09, "mean_phonon_energy_meV": 17, "huang_rhys_factor": 5.4, "classical_barrier_to_nonradiative_capture_eV": 1.58, "emission_peak_if_radiative_eV": 0.77, "emission_width_at_300_K_eV": 0.17}}, "structure": {"cell": {"a": 3.372, "c": 20.915}, "sites": [["W", "2g", 0, 0, 0.3295], ["Mo", "1c", "1/3", "2/3", 0], ["Te", "2g", 0, 0, 0.089], ["Se", "2h", "1/3", "2/3", 0.251], ["Se", "2h", "1/3", "2/3", 0.4079]], "relaxed_in": "r²SCAN+rVV10", "starting_structure": "a calculated one from the Alexandria database"}, "ground_state": {"method": "r²SCAN+rVV10", "program": "our DFT code", "energy_above_hull_meV_per_atom": 40, "magnetic_order": "none"}, "notes_on_the_results": {"notes": ["Aligned by the mean electrostatic potential, HSE06's valence-band top lies 0.14 eV below r²SCAN+rVV10's, and its conduction-band bottom 0.14 eV above r²SCAN+rVV10's, whose gap is 0.87 eV with the supercell's settings. These values leave out spin–orbit coupling, which narrows the ground state's gap by 0.07 eV. Unless it is said below, a deep level stays put while those edges move, so its depth changes by that edge's shift.", "At a charge of 0, its 3 nearest W (at first 2.55 Å away) move about 0.05 Å inwards. At a charge of −1, with one unpaired electron and 76% of the atoms' spin on two W, its 3 nearest W (at first 2.55 Å away) move about 0.05 Å inwards. At a charge of −2, its 3 nearest W (at first 2.55 Å away) move about 0.05 Å inwards.", "These energies put the crystal 40 meV per atom above its competing phases of other formulas, so it is taken as level with them, which narrows the chemical potentials' range or fixes them.", "At a charge of −1 the defect can capture a hole from the valence-band top, which frees 0.86 eV. The atoms then move, by 2.1 amu^½ Å in mass-weighted distance, and give 0.09 eV to phonons, so the emission peaks at 0.77 eV. By the forces that set off that motion, the phonons' mean energy is 17 meV, and so the Huang–Rhys factor is 5.4. That makes the band 0.10 eV wide at half its height in the cold, and 0.17 eV at 300 K. The two states' parabolas cross 1.6 eV up, which is the classical barrier to capture without light. Any error in HSE06's gap passes into these energies. Stiff modes rule the phonons' mean energy, so the Huang–Rhys factor is a lower bound. In our tests in GaN, this method's emission peaks were 0.15 to 0.9 eV too low.", "That near the conduction-band bottom, and at so high a charge, (−1/−2) may not lie in the gap at all, given the error of the correction for the cell's size.", "The charge −1 is stable by only 0.07 eV, which is within this method's error, so it may not be stable at all."]}, "run_times": {"this_property": ["Our DFT code, r²SCAN single point, 2 runs (9 atoms): 10 s (98 k-points) and 19 s (242 k-points) on 4 vCPUs (AMD EPYC).", "Our DFT code, r²SCAN single point with band energies, 3 runs (9 atoms, 162 k-points): from 19 s (bands at 12 k-points) to 37 s (bands at 80 k-points) on 4 vCPUs (AMD EPYC), summing to 81 s.", "Our DFT code, HSE06 single point with band energies (9 atoms, 128 k-points, bands at 3 k-points): 1.9 min on 16 vCPUs (AMD EPYC).", "Our DFT code, HSE06 single point (9 atoms, 128 k-points): 51 s on 16 vCPUs (AMD EPYC).", "Our DFT code, r²SCAN single point with band energies (9 atoms, 162 k-points, bands at 4 k-points): 14 s on 4 vCPUs (AMD EPYC).", "Our DFT code, r²SCAN DFPT Γ-point phonons, permittivity and Born charges with their ground state (9 atoms, 162 k-points, further k-points of its own for the field's response): 67 s on 16 vCPUs (AMD EPYC).", "pydefect, finite-size charge corrections, 11 runs: 2 to 4 s each on 4 vCPUs (AMD EPYC), summing to 35 s.", "Its runs, timed or not, include those on the perfect crystal, and any on an element, but not those behind its hull of competing phases."]}}